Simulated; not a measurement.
{"formula": "C4H4FN3O", "space_group": "P2_1/c", "property": "electric field gradients and quadrupole couplings", "method": {"name": "r²SCAN+rVV10", "program": "dft", "known_error": "In our tests on 74 crystals, 83 quadrupole couplings of various elements lay typically 10% from the measured ones, and within 25% four times in five, though small ones can be far off."}, "notes": ["The gradients are for atoms at rest. Vzz is the tensor's principal value of largest size. A coupling is the size of eQVzz/h, for the isotope's tabulated quadrupole moment Q (Stone, IAEA, INDC(NDS)-0833, 2021). A site's number counts its element's sites in the structure's order.", "Our tests had no ²H, and no ¹⁴N in a molecule. Where water or a CH₃, NH₃ or NH₄ group turns, a measured coupling is an average, and can be far smaller.", "The remaining notes are on the crystal's structure and ground state.", "In a crystal of molecules, the gap in r²SCAN+rVV10 was typically 35 to 45% narrower than by G₀W₀ in our tests."], "caution": "Some of these results are doubtful; see the notes after them.", "values": {"sites": {"C1": {"Vzz_1e21_V_per_m2": -2.83, "asymmetry": 0.79}, "C2": {"Vzz_1e21_V_per_m2": 2.96, "asymmetry": 0.35}, "C3": {"Vzz_1e21_V_per_m2": 4.84, "asymmetry": 0.2}, "C4": {"Vzz_1e21_V_per_m2": 2.3, "asymmetry": 0.77}, "H1": {"Vzz_1e21_V_per_m2": 2.8, "asymmetry": 0.06, "isotope": "2H", "quadrupole_coupling_size_MHz": 0.194, "highest_NQR_line_MHz": 0.148}, "H2": {"Vzz_1e21_V_per_m2": 2.89, "asymmetry": 0.2, "isotope": "2H", "quadrupole_coupling_size_MHz": 0.199, "highest_NQR_line_MHz": 0.16}, "H3": {"Vzz_1e21_V_per_m2": 3.39, "asymmetry": 0.18, "isotope": "2H", "quadrupole_coupling_size_MHz": 0.234, "highest_NQR_line_MHz": 0.186}, "H4": {"Vzz_1e21_V_per_m2": 2.26, "asymmetry": 0.25, "isotope": "2H", "quadrupole_coupling_size_MHz": 0.156, "highest_NQR_line_MHz": 0.127}, "O": {"Vzz_1e21_V_per_m2": -12.8, "asymmetry": 0.78, "isotope": "17O", "quadrupole_coupling_size_MHz": 7.94, "highest_NQR_line_MHz": 2.18}, "N1": {"Vzz_1e21_V_per_m2": -6.7, "asymmetry": 0.38, "Vzz_axis": "at 86° to the line to its nearest atom, an H", "isotope": "14N", "quadrupole_coupling_size_MHz": 3.31, "highest_NQR_line_MHz": 2.8}, "N2": {"Vzz_1e21_V_per_m2": -5.15, "asymmetry": 0.74, "Vzz_axis": "at 89° to the line to its nearest atom, an H", "isotope": "14N", "quadrupole_coupling_size_MHz": 2.55, "highest_NQR_line_MHz": 2.38}, "N3": {"Vzz_1e21_V_per_m2": -6.01, "asymmetry": 0.92, "Vzz_axis": "at 61° to its shortest bond (to C)", "isotope": "14N", "quadrupole_coupling_size_MHz": 2.97, "highest_NQR_line_MHz": 2.91}, "F": {"Vzz_1e21_V_per_m2": 28.6, "asymmetry": 0.09}}}, "structure": {"cell": {"a": 3.968, "b": 9.448, "c": 12.929, "beta": 103.92}, "sites": [["C", "4e", 0.0228, 0.008, 0.1377], ["C", "4e", 0.0545, 0.2393, 0.6294], ["C", "4e", 0.1077, 0.6307, 0.4087], ["C", "4e", 0.4471, 0.1399, 0.2643], ["H", "4e", 0.0788, 0.0957, 0.888], ["H", "4e", 0.0616, 0.0261, 0.6071], ["H", "4e", 0.2261, 0.6243, 0.9935], ["H", "4e", 0.4255, 0.5804, 0.7512], ["O", "4e", 0.3024, 0.6377, 0.1559], ["N", "4e", 0.061, 0.6191, 0.9203], ["N", "4e", 0.299, 0.0137, 0.2225], ["N", "4e", 0.3213, 0.2377, 0.7152], ["F", "4e", 0.3871, 0.6356, 0.492]], "relaxed_in": "r²SCAN+rVV10", "starting_structure": "a measured one from the Crystallography Open Database"}, "ground_state": {"method": "r²SCAN+rVV10", "program": "dft", "energy_above_hull_meV_per_atom": 187, "magnetic_order": "none"}, "notes_on_the_results": {"notes": ["By Löwdin's projections, N1's p orbital along the axis of Vzz holds 1.64 electrons, and the two across it 1.29 each on average; N2's p orbital along the axis of Vzz holds 1.52 electrons, and the two across it 1.25 each on average; N3's p orbital along the axis of Vzz holds 1.54 electrons, and the two across it 1.24 each on average. These counts move charge from anions to cations, so they compare only between sites with like neighbours, and to about 0.03 electron. In our tests such counts followed large changes of a gradient, but not always those of about 10%.", "Where the asymmetry is near 1, Vzz's sign and axis say little."]}, "run_times": {"this_property": ["r²SCAN+rVV10 single point with electric field gradients (52 atoms, 84 k-points): 13 s on 16 vCPUs (AMD EPYC).", "r²SCAN+rVV10 single point (52 atoms, 84 k-points): 15 s on 16 vCPUs (AMD EPYC).", "Together these used 7.5 vCPU-minutes."]}}